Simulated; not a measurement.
{"formula": "Ag2ZnSnS4", "space_group": "I-42m", "property": "phonon-limited carrier mobility", "of": {"carriers": "holes"}, "method": {"name": "An attempt at the iterated Boltzmann equation with all phonons and electron–phonon matrix elements in PBEsol at the structure given, dipoles and quadrupoles included, on bands that our own script fitted to HSE06's, with spin–orbit coupling in the bands but not in the permittivities", "program": "ABINIT 10.8.3, and our DFT code for HSE06's bands"}, "notes": ["The remaining notes are on the crystal's structure and ground state.", "A real form can lie above another if it is made at high pressure or temperature. DFT can also misrank two forms, as r²SCAN puts rutile above anatase, and hcp Co above bcc.", "r²SCAN puts Cu's and Ag's filled d levels too high, so such a compound's gap is typically 0.6 to 1.1 eV too narrow, and can close."], "caution": "Some of these results are doubtful; see the notes after them.", "structure": {"cell": {"a": 5.48, "c": 12.211}, "sites": [["Ag", "4d", 0, 0.5, 0.25], ["Zn", "2a", 0, 0, 0], ["Sn", "2b", 0, 0, 0.5], ["S", "8i", 0.2443, 0.2443, 0.1145]], "relaxed_in": "r²SCAN", "starting_structure": "a calculated one from the Materials Project"}, "values": {"drift_mobility_300K_cm2_per_V_s": null}, "ground_state": {"method": "r²SCAN", "program": "our DFT code", "energy_above_hull_meV_per_atom": 20, "magnetic_order": "none"}, "notes_on_the_results": {"notes": ["No value is given, since with spin–orbit coupling, PBEsol leaves only 0.17 eV between the valence and conduction states at the band edge, and may even have them in the wrong order. The valleys that are named are PBEsol's, so their places and number may be wrong, above all if it inverts the bands.", "The run's numbers follow all the same, and may be far off. Its mobility at 300 K came out at 38 cm²/(V s) as a mean over directions, with 31 in the basal plane and 51 along c.", "The holes lie in one valley at Γ. The band nearest the gap holds 94% of the holes, and the next bands hold the rest.", "Averaged over the holes at 300 K, their conductivity mass is 1.02 mₑ as a mean over directions and their density-of-states mass 1.47 mₑ. The mobility and that conductivity mass imply that they lose their momentum every 22 fs.", "With PBEsol's gap widened by 1.17 eV, and without spin–orbit coupling, the electronic permittivity is 7.5 and the static one 11.3 as a mean over directions. The difference between their inverses, 0.045, and the polar phonons' energy set how strongly those of long wavelength scatter. The highest phonon has 43 meV. At shorter wavelengths the scattering keeps more of PBEsol's own screening.", "With a third as many wavevectors for the carriers, the mobility is 10% higher, so a finer mesh would probably lower it further.", "The remaining notes are on the crystal's structure and ground state.", "The crystal lies 20 meV per atom above another structure of this formula, one from Alexandria in space group I-4."], "on_the_method": {"known_error": "It leaves out defects, dopants, polarons and two-phonon scattering, and our tests, in which ten mobilities came out 0.7 to 3.2 times those measured, had no run that failed a check, as this one did."}}, "run_times": {"this_property": ["ABINIT, PBEsol search for band valleys with its ground state (8 atoms, bands with spin–orbit coupling): 42 min on 32 vCPUs (AMD EPYC).", "ABINIT, PBEsol DFPT electron–phonon coupling with its ground state and iterative Boltzmann mobilities (8 atoms, 3×3×3 q-mesh, k-meshes up to 26×26×26 near the band edge, bands with spin–orbit coupling): 5.8 h on 60 vCPUs (Intel Xeon)."]}}